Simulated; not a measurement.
{"formula": "TaFeB", "space_group": "P-62m", "property": "surface energy and work function", "of": {"face": "(0 0 0 1)", "terminations": ["Fe3B2, with Ta3B at 1.58 Å beneath it as cut", "Ta3B, with Fe3B2 at 1.58 Å beneath it as cut"]}, "method": {"name": "r²SCAN on a slab", "program": "dft", "known_error": "In our r²SCAN tests on four faces of Fe and Ni, work functions were 0.25 to 1.0 eV too low, and Fe's mean surface energy matched measurement; other magnets' are untested."}, "notes": ["Those differ slightly, which adds to the error of any difference between the runs, and can by itself fail a check.", "The slab was started in the crystal's magnetic order, and no other was tried at the face.", "The surface stress is rough: in our test on one face of a metal, it went from 0.8 to 1.9 N/m with the mesh and the thickness.", "The moments are sizes, for each element's outermost atoms, however deep those lie. Each is within a sphere whose radius is about 0.4 of its atom's shortest bond, so a change in that bond at the face changes the value by that alone.", "The cut breaks 28.8 Ta–Fe (2.61 to 2.67 Å), 19.2 Ta–B (2.40 to 2.41 Å), 9.6 Fe–B (2.15 Å) and 9.6 Ta–Ta (3.16 Å) bonds per nm², for the two new faces together.", "The slab's two sides differ, so its energy and stress are their means, and any pair of numbers is in the order of the terminations.", "The slab is bare and stoichiometric. A learned potential (PET-OMat) chose its cut and starting positions, from which r²SCAN relaxed it, with its middle held. A reconstruction may have been missed, and no other thickness was tried.", "The values leave out spin–orbit coupling.", "The remaining notes are on the crystal's structure and ground state.", "r²SCAN puts the magnetic metals Cr, Fe and Co too low in energy beside many of their compounds, so one that has been made can seem unstable, most of all where that element is among its competing phases.", "r²SCAN can give a metal moments that are too large, or that the real one lacks, and can choose the wrong order."], "caution": "The crystal's structure or ground state is in some doubt; see the notes after the results.", "structure": {"cell": {"a": 6.01, "c": 3.157}, "sites": [["Ta", "3f", 0.4093, 0, 0], ["Fe", "3g", 0.7569, 0, 0.5], ["B", "1a", 0, 0, 0], ["B", "2d", "1/3", "2/3", 0.5]], "relaxed_in": "r²SCAN", "starting_structure": "a calculated one from the Materials Project", "slab": {"atoms": 36, "thickness_A": 12.6, "surface_cell": {"a": 6.01, "b": 6.01, "gamma": 60.0}}}, "values": {"mean_surface_energy_J_per_m2": 3.63, "work_function_eV": [4.14, 4.63], "mean_tensile_surface_stress_averaged_over_directions_N_per_m": 2.9, "outer_atoms_move_out_from_slab_middle_A": [{"Fe": 0.04, "B": -0.14}, {"Ta": -0.05, "B": -0.13}], "moment_within_spheres_of_topmost_atoms_μB": [{"Fe": 2.57}, {"Fe": 1.49}], "their_moment_within_spheres_in_the_crystal_μB": [{"Fe": 1.46}, {"Fe": 1.46}]}, "ground_state": {"method": "r²SCAN", "program": "dft", "energy_above_hull_meV_per_atom": 32, "magnetic_order": "ferrimagnetic"}, "notes_on_the_results": {"notes": ["The remaining notes are on the crystal's structure and ground state.", "Learned potentials relaxed some other structures of this formula and put them higher, and DFT didn't calculate them, so one may still be lower.", "A non-collinear magnetic order, of which none was calculated, is likely to be lower.", "In its magnetic order, a distortion shifts atoms by up to 0.01 Å, which is averaged out in the structure that is given."]}, "run_times": {"this_property": ["The learned potential PET-OMat, first guess at the structure, which DFT may not use (9 atoms): 15 s on 4 vCPUs (AMD EPYC).", "The learned potential PET-OMat, screening and relaxations of candidate slabs, 3 runs (at most 96 atoms): from 29 s (1 face) to 2.5 min (10 faces) on 16 vCPUs (AMD EPYC), summing to 3.7 min.", "r²SCAN relaxation in a fixed cell, 4 runs (spin-polarised, cell with vacuum): from 42 s (18 atoms, 72 k-points, 6 steps) to 6.2 min (45 atoms, 36 k-points, 8 steps) on 16 vCPUs (AMD EPYC), summing to 11 min.", "r²SCAN single point, 7 runs (spin-polarised): from 34 s (9 atoms, 1,701 k-points) to 3.4 min (45 atoms, 64 k-points, cell with vacuum) on 16 vCPUs, summing to 14 min.", "r²SCAN single point (9 atoms, 2,106 k-points, spin-polarised): 10 min on 4 vCPUs (Intel Xeon 6975P-C).", "Together these used 8.2 vCPU-hours.", "These runs were for 4 cuts of its faces together."]}}